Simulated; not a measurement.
{"formula": "Cu5ZnIn2", "space_group": "P4/mmm", "property": "electric field gradients and quadrupole couplings", "method": {"name": "r²SCAN", "program": "dft", "known_error": "In our tests on 74 crystals, 83 quadrupole couplings of various elements lay typically 10% from the measured ones, and within 25% four times in five, though small ones can be far off."}, "notes": ["The gradients are for atoms at rest. Vzz is the tensor's principal value of largest size. A coupling is the size of eQVzz/h, for the isotope's tabulated quadrupole moment Q (Stone, IAEA, INDC(NDS)-0833, 2021). A site's number counts its element's sites in the structure's order.", "Spin–orbit coupling is left out, which can move the gradients at and beside In. In our tests it moved some heavy elements' by next to nothing, and Bi's in Bi₂Se₃ by over half.", "At Zn, In1 and In2, a coarser mesh of k-points may change the gradient by up to a quarter, or by 0.04 × 10²¹ V/m² where it is small."], "caution": "Some of these results are doubtful; see the notes after them.", "values": {"sites": {"Cu1": {"Vzz_1e21_V_per_m2": 0.21, "asymmetry": 0.0, "Vzz_axis": "along c", "isotope": "63Cu", "quadrupole_coupling_size_MHz": 1.11, "highest_NQR_line_MHz": 0.555}, "Cu2": {"Vzz_1e21_V_per_m2": -0.9, "asymmetry": 0.92, "Vzz_axis": "at right angles to c", "isotope": "63Cu", "quadrupole_coupling_size_MHz": 4.77, "highest_NQR_line_MHz": 2.7}, "Zn": {"Vzz_1e21_V_per_m2": -0.11, "asymmetry": 0.0, "isotope": "67Zn", "quadrupole_coupling_size_MHz": 0.322, "highest_NQR_line_MHz": 0.097}, "In1": {"Vzz_1e21_V_per_m2": -1.9, "asymmetry": 0.0, "isotope": "115In", "quadrupole_coupling_size_MHz": 35.4, "highest_NQR_line_MHz": 5.9}, "In2": {"Vzz_1e21_V_per_m2": 1.89, "asymmetry": 0.0, "isotope": "115In", "quadrupole_coupling_size_MHz": 35.2, "highest_NQR_line_MHz": 5.87}}}, "structure": {"cell": {"a": 4.311, "c": 6.09}, "sites": [["Cu", "1a", 0, 0, 0], ["Cu", "4i", 0, 0.5, 0.2472], ["Zn", "1d", 0.5, 0.5, 0.5], ["In", "1b", 0, 0, 0.5], ["In", "1c", 0.5, 0.5, 0]], "relaxed_in": "r²SCAN", "starting_structure": "a calculated one from the Open Quantum Materials Database"}, "ground_state": {"method": "r²SCAN", "program": "dft", "energy_above_hull_meV_per_atom": 79, "magnetic_order": "none"}, "notes_on_the_results": {"notes": ["At Cu1, a coarser mesh of k-points changes the gradient by 16%.", "By Löwdin's projections, Cu1's d orbitals hold 9.79 electrons, and dxy + dx²−y² − (dxz + dyz)/2 − dz² is 0.00, with z along the axis of Vzz; Cu2's d orbitals hold 9.79 electrons, and dxy + dx²−y² − (dxz + dyz)/2 − dz² is −0.01, with z along the axis of Vzz. These counts move charge from anions to cations, so they compare only between sites with like neighbours, and to about 0.03 electron. A positive imbalance makes Vzz more positive, but uneven p orbitals, which aren't counted, often outweigh it.", "Where the asymmetry is near 1, Vzz's sign and axis say little."]}, "run_times": {"this_property": ["r²SCAN single point with electric field gradients (8 atoms, 3,528 k-points): 10 s on 16 vCPUs (AMD EPYC).", "r²SCAN single point with electric field gradients (8 atoms, 1,694 k-points): 59 s on 4 vCPUs (Intel Xeon).", "r²SCAN single point (8 atoms, 768 k-points): 49 s on 4 vCPUs (Intel Xeon).", "Together these used 9.9 vCPU-minutes."]}}